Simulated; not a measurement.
{"formula": "RbMnHP3O10", "space_group": "C2", "property": "band gap and magnetic moments under pressure", "method": {"name": "r²SCAN+U (U = 1.7 eV on Mn), from cells of slightly less and more volume with the shape and atoms relaxed, at 0 K", "program": "dft", "known_error": "In our tests of r²SCAN on nine mostly stiff crystals without moments, the gap's dE/d ln V was on average 1.0 eV from the measured one and its dE/dP 7 meV per GPa, though a soft crystal's error per GPa can be many times that, and those tests say nothing of a magnet's slopes."}, "notes": ["The remaining notes are on the crystal's structure and ground state.", "In our tests on oxides, the gap in r²SCAN with a U missed measured ones by 0.5 eV on average, and was about as often too wide as too narrow.", "r²SCAN+U can choose the wrong magnetic order, or give one to a crystal that really has none."], "caution": "Some of these results are doubtful; see the notes after them.", "structure": {"cell": {"a": 12.282, "b": 8.573, "c": 8.877, "beta": 107.04}, "sites": [["Rb", "4c", 0.2366, 0, 0.2634], ["Mn", "2a", 0, 0.3347, 0], ["Mn", "2b", 0, 0.8438, 0.5], ["H", "2a", 0, 0.7545, 0], ["H", "2b", 0, 0.2625, 0.5], ["P", "4c", 0.0303, 0.6215, 0.2291], ["P", "4c", 0.073, 0.1273, 0.7344], ["P", "4c", 0.235, 0.4368, 0.2885], ["O", "4c", 0.0071, 0.9968, 0.3459], ["O", "4c", 0.0308, 0.6808, 0.657], ["O", "4c", 0.0409, 0.492, 0.8705], ["O", "4c", 0.0495, 0.1718, 0.8862], ["O", "4c", 0.0641, 0.7478, 0.1311], ["O", "4c", 0.0751, 0.2613, 0.6228], ["O", "4c", 0.1474, 0.5488, 0.3403], ["O", "4c", 0.1703, 0.3266, 0.1647], ["O", "4c", 0.1872, 0.8713, 0.5636], ["O", "4c", 0.1998, 0.0565, 0.7935]], "relaxed_in": "r²SCAN+U (U = 1.7 eV on Mn)", "starting_structure": "a calculated one from the Materials Project"}, "values": {"gap_slope_with_pressure_meV_per_GPa": null, "gap_slope_with_log_volume_eV": null, "least_direct_gap_slope_with_log_volume_eV": null, "log_moment_slope_with_log_volume": 0.02, "hydrostatic_bulk_modulus_GPa": 31.7}, "ground_state": {"method": "r²SCAN+U", "program": "dft", "energy_above_hull_meV_per_atom": 0, "band_gap_eV": 1.22, "magnetic_order": "ferromagnetic", "kind_of_order_is_decided_in_this_method": false}, "notes_on_the_results": {"notes": ["With 2% less and more volume (steps of 0.02 in ln V), and the shape and atoms relaxed, in the same magnetic order, the pressure changes by +0.64 and −0.63 GPa, which is a bulk modulus of 31.7 GPa. Each 1% of volume changes a by 0.47%, b by 0.08% and c by 0.51%, and the angles too.", "The r²SCAN+U gap changes by +33 meV when squeezed and by −43 meV when stretched. Those make no single slope. The squeezed side alone gives a dE/d ln V of −1.64 eV and the stretched side −2.17, and neither counts as a result.", "The least direct gap changes by +31 meV when squeezed and by −42 meV when stretched. Those make no single slope. The squeezed side alone gives a dE/d ln V of −1.54 eV and the stretched side −2.08, and neither counts as a result.", "The integral of the spin density's size, which is 0.27 μB per atom, changes by −0.04% when squeezed and by +0.05% when stretched, so d ln m/d ln V is 0.02. The net moment doesn't change.", "Its elastic constants didn't settle whether the structure is mechanically stable, and these results are for it with its symmetry kept.", "The remaining notes are on the crystal's structure and ground state.", "The magnetic order is undecided, since the lowest states are too close to rank with confidence.", "The gap depends on the order: in r²SCAN+U and on the same k-points, another state, with opposed spins and no net moment, has a gap that is 0.08 eV wider."]}, "run_times": {"this_property": ["r²SCAN+U relaxation in a fixed cell, 9 runs (32 atoms, 84 k-points, spin-polarised): from 92 s (5 steps) to 2.6 min (6 steps) on 16 vCPUs, summing to 19 min.", "r²SCAN+U single point with band energies, 3 runs (32 atoms, 84 k-points, bands at 32 k-points, spin-polarised): 44 to 50 s each on 16 vCPUs (AMD EPYC), summing to 2.3 min.", "Together these used 5.6 vCPU-hours."]}}